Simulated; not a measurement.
{"formula": "Ba4RhSb", "space_group": "C2/c", "property": "orbital make-up of the electronic states", "method": {"name": "r²SCAN, with Löwdin's projections of the states", "program": "our DFT code", "known_error": "In our tests on 61 crystals, our DFT code and VASP agreed within 0.05 eV on a centre and 1 point on a share nine times in ten, but another choice of orbitals often changes a share by 10 to 60% of itself, and typically moves a centre by 0.1 eV, or by 0.3 for an early metal's d and 0.7 for a metal's p."}, "notes": ["Our DFT code projects the states on free atoms' orbitals, made orthogonal by Löwdin's method, and our own script averages over energy, so counts and shares are approximate.", "A shell's centre is the mean energy of the middle 80% of its filled states, over all its element's atoms, and its marks are the means around their 10% and 90% points. Its count includes its share of the bonds, so a formally empty shell has one too.", "Energies are from the Fermi level, and states are counted down to −12 eV, or −17 for Ba 5p, Sb 5s and Sb 5p. A shell may have gaps between its marks, so its centre is a mean and needn't be a level. Weight in a distant band can pull a mark far out, and the centre too.", "Densities of states are of both spins, and are converged to about 5%, except beside narrow peaks and in dips. Those at the Fermi level are averaged over about 0.1 eV, so beside a steep edge they take in its tail.", "The rest of the states lies in shells that aren't named, such as most elements' outer s, or in no orbital, as between the atoms. Most metals' empty p shells aren't projected on, so their neighbours' counts and shares take in part of that weight.", "The empty d shell of Ba is projected on for the shares, and not for the counts.", "The d shell of Ba is wide enough to take in part of the neighbours' states, so its weight at the Fermi level can be too high.", "These states are calculated without spin–orbit coupling, which would split Ba 5p and Sb 5p."], "caution": "The crystal's structure or ground state is in some doubt; see the notes after the results.", "values": {"filled_shells": {"Ba 5p": {"electrons_per_atom": 6.0, "centre_eV": -14.46, "lower_mark_eV": -14.8, "upper_mark_eV": -14.2}, "Rh 4d": {"electrons_per_atom": 9.0, "centre_eV": -1.8, "lower_mark_eV": -2.2, "upper_mark_eV": -1.5}, "Sb 5s": {"electrons_per_atom": 1.8, "centre_eV": -8.96, "lower_mark_eV": -9.1, "upper_mark_eV": -8.6}, "Sb 5p": {"electrons_per_atom": 4.9, "centre_eV": -2.2, "lower_mark_eV": -2.7, "upper_mark_eV": -1.5}}, "states_at_the_fermi_level_per_eV_per_atom": 0.63, "mean_states_per_eV_per_atom_in_ranges_from_the_fermi_level": {"−1.5 to 0 eV": 0.38, "−0.3 to 0 eV": 0.39, "0 to 0.3 eV": 0.93, "0 to 1.5 eV": 1.15}, "shares_at_the_fermi_level_percent": {"Ba 5d": 70, "Rh 4d": 5, "Sb 5p": 4, "the rest": 21}, "states_at_the_fermi_level_per_eV_per_atom_of_its_element": {"Ba 5d": 0.66, "Rh 4d": 0.2, "Sb 5s": 0.013, "Sb 5p": 0.13}}, "structure": {"cell": {"a": 10.412, "b": 15.218, "c": 7.646, "beta": 123.95}, "sites": [["Ba", "8f", 0.1148, 0.1744, 0.0846], ["Ba", "8f", 0.2256, 0.4459, 0.2941], ["Rh", "4e", 0, 0.9966, 0.25], ["Sb", "4e", 0, 0.6331, 0.25]], "relaxed_in": "r²SCAN", "starting_structure": "a calculated one from the Alexandria database"}, "ground_state": {"method": "r²SCAN", "program": "our DFT code", "energy_above_hull_meV_per_atom": 99, "magnetic_order": "ferromagnetic", "kind_of_order_is_decided_in_this_method": false}, "notes_on_the_results": {"notes": ["Within 1.5 eV of the Fermi level the density of states, per eV and atom and averaged over about 0.1 eV, is highest (1.42) at +0.95 eV. Within 1.5 eV of the Fermi level it is lowest (0.14) at −1.15 eV.", "The remaining notes are on the crystal's structure and ground state.", "The magnetic order is undecided, since no order with opposed spins was tried. DFT often gives a metal weak moments that the real one lacks, so this one's may not be real."]}, "run_times": {"this_property": ["Our DFT code, r²SCAN single point with density of states, 4 runs (12 atoms, 6×6×6 k-mesh, 10×10×10 k-mesh for the density of states, spin-polarised): 3.4 to 7.0 min each on 16 vCPUs, summing to 22 min.", "Of these, the runs added for the analysis of the shells (methods run: r²SCAN) used 3.2 vCPU-hours.", "Of these, the runs added for the analysis of the Fermi level (methods run: r²SCAN) used 2.8 vCPU-hours.", "A calculation may also rest on runs that weren't added for it."]}}